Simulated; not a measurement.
{"formula": "RuRh2PtGa4", "space_group": "R-3m", "property": "Bader charges", "method": {"name": "r²SCAN, with Bader's analysis of the density", "program": "our DFT code", "known_error": "In our tests on over 100 crystals, our DFT code's and VASP's mean charges of an element differed by 0.01 e in the median, and by about 0.3 e at most, in perchlorates, where our DFT code's match a calculation with all the electrons."}, "notes": ["Sites are numbered by element in the order of the structure's list, and are given only where an element's atoms differ by 0.05 e or more.", "A Bader charge is not an oxidation state: in a salt it's usually smaller, and in an alloy it also counts how the atoms share the space.", "Our own script averages the atoms' charges, and gives any maximum of the density on a bond between two like atoms of a non-metal or metalloid to those atoms.", "Electrons between the atoms, as in an electride, count as an atom's unless the density has a maximum there.", "The values leave out spin–orbit coupling."], "structure": {"cell": {"a": 4.268, "c": 20.978}, "sites": [["Ru", "3a", 0, 0, 0], ["Rh", "6c", 0, 0, 0.2472], ["Pt", "3b", 0, 0, 0.5], ["Ga", "6c", 0, 0, 0.1216], ["Ga", "6c", 0, 0, 0.3718]], "relaxed_in": "r²SCAN", "starting_structure": "a calculated one from the Alexandria database"}, "values": {"mean_charges_e": {"Ru": -0.62, "Rh": -0.59, "Pt": -0.95, "Ga": 0.68}, "charges_of_unlike_sites_e": {"Ga1": 0.73, "Ga2": 0.64}, "mean_basin_volumes_Å3": {"Ru": 16.5, "Rh": 16.1, "Pt": 18.6, "Ga": 10.8}}, "ground_state": {"method": "r²SCAN", "program": "our DFT code", "energy_above_hull_meV_per_atom": 60, "magnetic_order": "none"}, "run_times": {"this_property": ["Our DFT code, r²SCAN single point with Bader charges (8 atoms, 864 k-points): 26 s on 4 vCPUs (AMD EPYC)."]}}